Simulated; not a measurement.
{"formula": "Hf0.952W0.048Se2", "space_group": "P-3m1", "property": "random alloy", "of": {"alloy": "Hf1-xWxSe2", "x": 0.048}, "method": {"name": "r²SCAN+rVV10 on a special quasirandom cell of 63 atoms, at 0 K and without the entropy of mixing; the gap is HSE06's without spin–orbit coupling, from that cell's highest filled level to its lowest empty one", "program": "The DFT code, and icet 4.0 for the arrangement", "known_error": "In our one test on a magnet of a 4d or 5d metal HSE06's gap was about 2 eV wider than the measured one, and in 44 magnetic insulators of 3d metals it missed by 0.7 eV on average."}, "notes": ["The gap is that of one small arrangement, whose outermost levels may lie on a few atoms, so it can differ in a larger cell.", "In our tests two codes' mixing energies differed by up to 1.3 meV per atom, which here would be 0.09 eV in the interaction parameter.", "Without a U, r²SCAN's gap in a compound with moments on an open d shell can be several times too narrow, or missing.", "HSE06 can hold up the moments of an open d shell, and open a false gap in a compound that is really a metal, or make a real gap far too wide.", "Spin–orbit coupling is left out, though it is strong on W, and can change or remove the moments, and with them the order and any gap.", "The cell holds a single W atom, so it shows an isolated impurity and no clusters.", "The distances are means over each shared site's 6 nearest atoms.", "The formation energy is relative to hcp Hf, bcc W and trigonal Se."], "caution": "Some of these results are doubtful; see the notes after them.", "values": {"band_gap_eV": 0.74, "mixing_energy_meV_per_atom": 11.8, "interaction_parameter_eV_per_shared_site": 0.784, "formation_energy_eV_per_atom": -1.476, "net_spin_moment_μB_per_atom": 0.03, "mean_sizes_of_spin_moments_in_atomic_spheres_μB": {"W": 1.12}, "density_g_per_cm3": 7.44, "volume_Å3_per_atom": 25.04, "volume_above_vegards_law_percent": 0.1, "mean_nearest_neighbour_distances_Å": {"Hf–Se": 2.67, "W–Se": 2.6}}, "structure": {"cell": {"a": 3.737, "c": 6.21}, "sites": [[{"Hf": 0.952, "W": 0.048}, "1a", 0, 0, 0], ["Se", "2d", "1/3", "2/3", 0.2516]], "relaxed_in": "r²SCAN+rVV10", "starting_structure": "one between the relaxed HfSe2 and WSe2, both begun in the structure of HfSe2, which is a calculated one from the Materials Project"}, "ground_state": {"method": "r²SCAN+rVV10", "program": "dft", "energy_above_hull_meV_per_atom": 25}, "notes_on_the_results": {"notes": ["By a learned potential, WSe2 would distort in this structure and gain 141 meV per atom. Its energy and volume leave that out, while the alloy's cell was free to distort, so the mixing energy may be too low, and the departure from Vegard's law may be the distortion's.", "Among measured and predicted phases the hull is of HfSe2 (P-3m1) and WSe2 (P6_3/mmc), and lies 13 meV per atom below the end members in this structure, from which the mixing energy is taken.", "Neither end member was found to have moments, and the cell was started with parallel spins on W. Another cell, which was started without spin, gave a mixing energy of 19.7 meV per atom, at x = 0.0476. No other start was tried, so a lower state may exist.", "One atom has most of the cell's spin, so the net moment is an isolated impurity's, and tells of no order.", "The structure is the supercell's average, in HfSe2's symmetry, and the atoms lie up to 0.09 Å from its sites. A learned potential took the relaxation's first steps, and DFT finished it."]}, "run_times": {"this_property": ["r²SCAN+rVV10 single point, 3 runs (3 atoms): from 4 s (196 k-points) to 5 s (600 k-points) on 4 vCPUs, summing to 14 s.", "r²SCAN+rVV10 relaxation, 2 runs (3 atoms): 11 s (288 k-points, 7 steps) and 17 s (600 k-points, 3 steps) on 4 vCPUs (Intel Xeon).", "r²SCAN+rVV10 single point with band energies, 3 runs (3 atoms, 320 k-points): from 6 s (bands at 30 k-points) to 12 s (bands at 207 k-points) on 4 vCPUs, summing to 26 s.", "r²SCAN+rVV10+SOC single point with band energies (3 atoms, 196 k-points, bands at 10 k-points): 5 s on 4 vCPUs (AMD EPYC).", "r²SCAN+rVV10+SOC single point with band energies (3 atoms, 196 k-points, with a search for the band edges over many further k-points): 3 s on 16 vCPUs (AMD EPYC).", "The learned potential PET-MAD, first guess at the structure, which DFT may not use (3 atoms): 11 s on 4 vCPUs (AMD EPYC).", "r²SCAN+rVV10 single point, 9 runs: from 6 s (3 atoms, 196 k-points, spin-polarised) to 34 s (3 atoms, 1,680 k-points) on 4 vCPUs (AMD EPYC), summing to 1.8 min.", "r²SCAN+rVV10 single point, 3 runs: from 7 s (6 atoms, 288 k-points, spin-polarised, light settings) to 6.3 min (63 atoms, 80 k-points) on 16 vCPUs (AMD EPYC), summing to 6.5 min.", "r²SCAN+rVV10 single point (63 atoms, 80 k-points, spin-polarised): 10 min on 32 vCPUs (AMD EPYC).", "r²SCAN+rVV10 relaxation, 3 runs (3 atoms): from 8 s (243 k-points, 5 steps) to 14 s (726 k-points, 7 steps) on 4 vCPUs (AMD EPYC), summing to 30 s.", "r²SCAN+rVV10 relaxation, 2 runs (6 steps): 14 s (3 atoms, 4,000 k-points) and 11 min (63 atoms, 36 k-points) on 16 vCPUs (AMD EPYC).", "r²SCAN+rVV10 relaxation (63 atoms, 36 k-points, spin-polarised, 7 steps): 8.9 min on 32 vCPUs (AMD EPYC).", "r²SCAN+rVV10 single point with band energies (3 atoms, 864 k-points, bands at 406 k-points): 8 s on 4 vCPUs (AMD EPYC).", "r²SCAN+rVV10 single point with band energies, 2 runs (63 atoms, 80 k-points, spin-polarised): 12 min (bands at 22 k-points) and 14 min (bands at 68 k-points) on 32 vCPUs (AMD EPYC).", "The learned potential PET-OMat, relaxations of the shaken end members, with the choice of their supercell (63 atoms): 2.7 min on 4 vCPUs (AMD EPYC).", "icet and the learned potential PET-OMat, search for a special quasirandom structure, and its relaxation to start DFT from (63 atoms): 31 s on 4 vCPUs (AMD EPYC).", "r²SCAN+rVV10 relaxation, unconverged, 2 runs (63 atoms, 36 k-points): 8.0 min (6 steps) and 12 min (7 steps) on 16 vCPUs (AMD EPYC).", "HSE06 single point with band energies (63 atoms, 4 k-points, bands at 3 k-points, spin-polarised): 13 min on 32 vCPUs (Intel Xeon).", "PBEsol+U single point, 6 runs (63 atoms, 4 k-points, spin-polarised): 42 to 67 s each on 16 vCPUs, summing to 5.9 min.", "PBEsol+U search for the lowest filling of the orbitals (63 atoms, 4 k-points, spin-polarised, light settings): 30 min on 32 vCPUs (Intel Xeon).", "HSE06 single point (63 atoms, 4 k-points, spin-polarised): 6.5 min on 32 vCPUs (AMD EPYC).", "Together these used 63 vCPU-hours.", "Of these, the runs added for a random alloy's supercell (methods run: r²SCAN+rVV10, a learned potential, HSE06, PBEsol+U) used 63 vCPU-hours.", "A calculation may also rest on runs that weren't added for it.", "Its runs, timed or not, include those on its pure end members."]}}